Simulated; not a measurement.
{"formula": "Zn2Fe3RhO8", "space_group": "R-3m", "property": "magnetic ordering temperature, exchange couplings and magnons", "method": {"name": "r²SCAN+U (U = 2.5 eV on Fe) fit to collinear orders' energies, with a classical Monte Carlo", "program": "The DFT code and UppASD 6.0.2", "known_error": "On oxides and fluorides with a U it was mostly too low, and came within a quarter of the measured ordering temperature for 7 of 9 in our first test but only 1 of 11 in a second, where it gave 0.1 to 2 times the measured one, and it was far too high for a ferromagnetic iodide."}, "notes": ["The couplings are from the energies of collinear orders, with the relaxed crystal held. 17 runs were made, in cells of up to 28 atoms. The k-meshes have 32 to 64 points.", "The magnons are from linear spin-wave theory without anisotropy.", "The Curie–Weiss temperature is much rougher than an ordering temperature, and can have the wrong sign where couplings compete.", "A coupling's neighbours are the number of such pairs that an atom of its first site has, on average.", "With the same couplings, quantum spins S would have mean-field and Curie–Weiss temperatures (S + 1)/S times as large as these classical ones.", "With a U the couplings and magnons may still be too strong. Classical spins order too low, which can hide that in the temperature.", "The remaining notes are on the crystal's structure and ground state.", "In our tests on oxides, the gap in r²SCAN with a U missed measured ones by 0.5 eV on average, and was about as often too wide as too narrow.", "r²SCAN+U can choose the wrong magnetic order, or give one to a crystal that really has none."], "values": {"neel_temperature_K": 41, "mean_field_temperature_K": 83, "curie_weiss_temperature_K": 31, "model_keeps_the_order": true, "magnon_bandwidth_meV": 16, "fastest_magnon_speed_km_per_s": 2.0, "slowest_magnon_speed_km_per_s": 0.26, "mean_spins_with_what_they_induce_μB": {"Fe": 5.0}, "chief_couplings": [{"pair": "Fe–Fe", "distance_Å": 2.99, "neighbours": 4, "spins": "parallel", "J_meV": 5.82}, {"pair": "Fe–Fe", "distance_Å": 5.18, "neighbours": 4, "spins": "parallel", "J_meV": -0.1}, {"pair": "Fe–Fe", "distance_Å": 5.18, "neighbours": 4, "spins": "opposed", "J_meV": 0.06}, {"pair": "Fe–Fe", "distance_Å": 5.98, "neighbours": 4, "spins": "parallel", "J_meV": -1.55}, {"pair": "Fe–Fe", "distance_Å": 5.98, "neighbours": 6, "spins": "67% opposed", "J_meV": -1.08}, {"pair": "Fe–Fe", "distance_Å": 5.98, "neighbours": 2, "spins": "opposed", "J_meV": -0.16}, {"pair": "Fe–Fe", "distance_Å": 6.68, "neighbours": 8, "spins": "opposed", "J_meV": -0.27}]}, "structure": {"cell": {"a": 5.986, "c": 14.63}, "sites": [["Zn", "6c", 0, 0, 0.373], ["Fe", "9d", 0.5, 0, 0.5], ["Rh", "3a", 0, 0, 0], ["O", "6c", 0, 0, 0.2395], ["O", "18h", 0.155, 0.845, 0.0874]], "relaxed_in": "r²SCAN+U (U = 2.5 eV on Fe)", "starting_structure": "a guess, made by putting other elements into another crystal's structure, and relaxing or resizing it with learned potentials"}, "ground_state": {"method": "r²SCAN+U", "program": "dft", "energy_above_hull_meV_per_atom": 0, "magnetic_order": "antiferromagnetic"}, "notes_on_the_results": {"notes": ["They are fitted to E = −Σ J e·e over pairs of unit vectors, so a positive J favours parallel spins. There are 8 couplings, out to 6.7 Å, which take in those of longer bonds. The fit misses the energies by 0.05 meV per spin, where those energies span 21 meV per spin.", "All of one atom's couplings add up to: Fe +21.4 meV. In such a sum each counts as positive where it favours this order. In the model, parallel spins lie 6.7 meV per spin above this order, with the structure held.", "In the model this order is stable against every small turn, so no spiral, canting or other order lies lower."]}, "run_times": {"this_property": ["r²SCAN+U single point, 4 runs (spin-polarised): from 11 s (14 atoms, 4×4×4 k-mesh) to 20 s (28 atoms, 32 k-points) on 4 vCPUs (AMD EPYC), summing to 65 s.", "r²SCAN+U single point, 13 runs (28 atoms, spin-polarised): from 11 s (32 k-points) to 23 s (36 k-points) on 16 vCPUs (AMD EPYC), summing to 3.2 min.", "UppASD, classical Heisenberg Monte Carlo temperature scan with the model's ground state and spin waves (6 spins and 96 couplings per cell, supercells of some thousands of spins): 27 s on 16 vCPUs (AMD EPYC).", "Together these used 64 vCPU-minutes."]}}